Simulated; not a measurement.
{"formula": "Ca3Sn2O7", "space_group": "Cmc2_1", "property": "Raman spectrum", "method": {"name": "harmonic modes at Γ, from force constants, Born charges and Raman tensors by perturbation theory in r²SCAN, with Placzek's formula for a powder's areas at 532 nm and 300 K, off resonance", "program": "The DFT code, with our own scripts for the modes, their symmetries and their areas", "known_error": "In our tests on 40 insulators, half of 110 measured Raman lines were met within 1.4%, and nine in ten within 7%; the line of largest area was the one that is measured strongest in 8 of 10 crystals (whose spectra we took from memory), and no efficiency was set against a measured one."}, "notes": ["Strongest means of largest area. Widths aren't calculated, and a narrow line may stand taller.", "Only a few kinds of bond are examined in naming a mode's motion, so it may also stretch others.", "Polar modes are given at their transverse frequencies, with only the Raman area that is scattered within about 15 cm⁻¹ of those. Their longitudinal and oblique waves scatter at other frequencies, and are left out of the lines, the total and the shares.", "The values leave out spin–orbit coupling.", "The remaining notes are on the crystal's structure and ground state.", "The gap in r²SCAN is typically 20 to 30% too narrow, by our tests."], "caution": "The crystal's structure or ground state is in some doubt; see the notes after the results.", "values": {"lines_allowed_by_symmetry": 69, "strongest_line_cm-1": 609, "strongest_line_percent_of_area": 29, "strongest_line_efficiency_1e-9_per_cm_per_sr": 62, "total_efficiency_1e-9_per_cm_per_sr": 210, "lines": [{"frequency_cm-1": 96, "symmetry": "A2", "area_percent_of_strongest": "<1", "kinetic_energy_and_motion": "Sn 62%, O 25%"}, {"frequency_cm-1": 98, "symmetry": "B1", "area_percent_of_strongest": "<1", "kinetic_energy_and_motion": "Sn 62%, O 24%"}, {"frequency_cm-1": 132, "symmetry": "A1", "area_percent_of_strongest": 3, "kinetic_energy_and_motion": "Ca 50%, Sn 36%"}, {"frequency_cm-1": 144, "symmetry": "A1", "area_percent_of_strongest": 15, "kinetic_energy_and_motion": "O 52%, Ca 45%"}, {"frequency_cm-1": 150, "symmetry": "A2", "area_percent_of_strongest": "<1", "kinetic_energy_and_motion": "Ca 57%, Sn 31%"}, {"frequency_cm-1": 155, "symmetry": "B1", "area_percent_of_strongest": "<1", "kinetic_energy_and_motion": "O 48%, Ca 31%, Sn 21%"}, {"frequency_cm-1": 157, "symmetry": "B2", "area_percent_of_strongest": 1, "kinetic_energy_and_motion": "Ca 47%, Sn 38%"}, {"frequency_cm-1": 163, "symmetry": "B2", "area_percent_of_strongest": "<1", "kinetic_energy_and_motion": "Ca 82%"}, {"frequency_cm-1": 166, "symmetry": "A2", "area_percent_of_strongest": "<1", "kinetic_energy_and_motion": "Sn 61%, Ca 27%"}, {"frequency_cm-1": 168, "symmetry": "A1", "area_percent_of_strongest": 1, "kinetic_energy_and_motion": "Ca 63%, O 25%"}, {"frequency_cm-1": 175, "symmetry": "A2", "area_percent_of_strongest": "<1", "kinetic_energy_and_motion": "Ca 72%, Sn 19%"}, {"frequency_cm-1": 180, "symmetry": "A1", "area_percent_of_strongest": 10, "kinetic_energy_and_motion": "Sn 62%, O 25%"}, {"frequency_cm-1": 182, "symmetry": "B2", "area_percent_of_strongest": 2, "kinetic_energy_and_motion": "O 52%, Ca 40%"}, {"frequency_cm-1": 202, "symmetry": "B2", "area_percent_of_strongest": 1, "kinetic_energy_and_motion": "Sn 55%, Ca 37%"}, {"frequency_cm-1": 204, "symmetry": "B1", "area_percent_of_strongest": 1, "kinetic_energy_and_motion": "Ca 52%, O 42%"}, {"frequency_cm-1": 206, "symmetry": "B1", "area_percent_of_strongest": 2, "kinetic_energy_and_motion": "Ca 44%, O 34%, Sn 21%"}, {"frequency_cm-1": 209, "symmetry": "A1", "area_percent_of_strongest": "<1", "kinetic_energy_and_motion": "Ca 67%, Sn 29%"}, {"frequency_cm-1": 213, "symmetry": "A2", "area_percent_of_strongest": "<1", "kinetic_energy_and_motion": "O 50%, Ca 44%"}, {"frequency_cm-1": 216, "symmetry": "B1", "area_percent_of_strongest": 2, "kinetic_energy_and_motion": "Ca 41%, Sn 34%, O 25%"}, {"frequency_cm-1": 222, "symmetry": "B2", "area_percent_of_strongest": "<1", "kinetic_energy_and_motion": "O 44%, Ca 31%, Sn 24%"}, {"frequency_cm-1": 222, "symmetry": "A2", "area_percent_of_strongest": 3, "kinetic_energy_and_motion": "Ca 64%, O 21%, Sn 16%"}, {"frequency_cm-1": 235, "symmetry": "B1", "area_percent_of_strongest": "<1", "kinetic_energy_and_motion": "Ca 82%"}, {"frequency_cm-1": 238, "symmetry": "A2", "area_percent_of_strongest": "<1", "kinetic_energy_and_motion": "O 56%, Ca 23%, Sn 21%"}, {"frequency_cm-1": 245, "symmetry": "A1", "area_percent_of_strongest": 33, "kinetic_energy_and_motion": "O 56%, Ca 39%"}, {"frequency_cm-1": 246, "symmetry": "B2", "area_percent_of_strongest": 5, "kinetic_energy_and_motion": "Ca 84%"}, {"frequency_cm-1": 248, "symmetry": "A1", "area_percent_of_strongest": 9, "kinetic_energy_and_motion": "Ca 61%, O 36%"}, {"frequency_cm-1": 255, "symmetry": "B2", "area_percent_of_strongest": "<1", "kinetic_energy_and_motion": "Ca 59%, Sn 31%"}, {"frequency_cm-1": 262, "symmetry": "B1", "area_percent_of_strongest": 3, "kinetic_energy_and_motion": "O 73%"}, {"frequency_cm-1": 267, "symmetry": "B2", "area_percent_of_strongest": 2, "kinetic_energy_and_motion": "O 77%"}, {"frequency_cm-1": 269, "symmetry": "A1", "area_percent_of_strongest": 6, "kinetic_energy_and_motion": "O 86%"}, {"frequency_cm-1": 270, "symmetry": "A2", "area_percent_of_strongest": "<1", "kinetic_energy_and_motion": "Ca 56%, O 32%"}, {"frequency_cm-1": 293, "symmetry": "A1", "area_percent_of_strongest": 9, "kinetic_energy_and_motion": "Ca 56%, O 43%"}, {"frequency_cm-1": 295, "symmetry": "A2", "area_percent_of_strongest": "<1", "kinetic_energy_and_motion": "Sn 42%, O 30%, Ca 28%"}, {"frequency_cm-1": 295, "symmetry": "B2", "area_percent_of_strongest": 1, "kinetic_energy_and_motion": "O 53%, Ca 34%"}, {"frequency_cm-1": 297, "symmetry": "A1", "area_percent_of_strongest": 5, "kinetic_energy_and_motion": "O 74%, Sn 16%"}, {"frequency_cm-1": 299, "symmetry": "B1", "area_percent_of_strongest": "<1", "kinetic_energy_and_motion": "Ca 35%, O 33%, Sn 32%"}, {"frequency_cm-1": 309, "symmetry": "A1", "area_percent_of_strongest": 1, "kinetic_energy_and_motion": "Ca 38%, Sn 37%, O 25%"}, {"frequency_cm-1": 313, "symmetry": "B1", "area_percent_of_strongest": 1, "kinetic_energy_and_motion": "O 44%, Ca 31%, Sn 25%"}, {"frequency_cm-1": 331, "symmetry": "A2", "area_percent_of_strongest": 3, "kinetic_energy_and_motion": "O 90%"}, {"frequency_cm-1": 334, "symmetry": "B2", "area_percent_of_strongest": 4, "kinetic_energy_and_motion": "O 75%, Ca 20%"}, {"frequency_cm-1": 337, "symmetry": "B1", "area_percent_of_strongest": 7, "kinetic_energy_and_motion": "O 85%"}, {"frequency_cm-1": 348, "symmetry": "A1", "area_percent_of_strongest": 18, "kinetic_energy_and_motion": "O 82%"}, {"frequency_cm-1": 355, "symmetry": "B2", "area_percent_of_strongest": 3, "kinetic_energy_and_motion": "O 75%, Sn 15%"}, {"frequency_cm-1": 370, "symmetry": "A2", "area_percent_of_strongest": 1, "kinetic_energy_and_motion": "O 81%"}, {"frequency_cm-1": 381, "symmetry": "B2", "area_percent_of_strongest": 3, "kinetic_energy_and_motion": "O 77%, Sn 17%"}, {"frequency_cm-1": 385, "symmetry": "A1", "area_percent_of_strongest": 21, "kinetic_energy_and_motion": "O 86%"}, {"frequency_cm-1": 388, "symmetry": "B1", "area_percent_of_strongest": 2, "kinetic_energy_and_motion": "O 82%"}, {"frequency_cm-1": 405, "symmetry": "A2", "area_percent_of_strongest": 2, "kinetic_energy_and_motion": "O 95%"}, {"frequency_cm-1": 417, "symmetry": "B2", "area_percent_of_strongest": 1, "kinetic_energy_and_motion": "O 88%"}, {"frequency_cm-1": 420, "symmetry": "B1", "area_percent_of_strongest": 1, "kinetic_energy_and_motion": "O 89%"}, {"frequency_cm-1": 422, "symmetry": "B2", "area_percent_of_strongest": "<1", "kinetic_energy_and_motion": "O 94%"}, {"frequency_cm-1": 428, "symmetry": "A1", "area_percent_of_strongest": 8, "kinetic_energy_and_motion": "O 95%"}, {"frequency_cm-1": 444, "symmetry": "A2", "area_percent_of_strongest": 9, "kinetic_energy_and_motion": "O 99%"}, {"frequency_cm-1": 462, "symmetry": "B2", "area_percent_of_strongest": 2, "kinetic_energy_and_motion": "O 99%"}, {"frequency_cm-1": 484, "symmetry": "A1", "area_percent_of_strongest": 5, "kinetic_energy_and_motion": "O 87%"}, {"frequency_cm-1": 492, "symmetry": "B1", "area_percent_of_strongest": "<1", "kinetic_energy_and_motion": "O 100%; stretches Sn–O"}, {"frequency_cm-1": 497, "symmetry": "A2", "area_percent_of_strongest": 1, "kinetic_energy_and_motion": "O 98%; stretches Sn–O"}, {"frequency_cm-1": 499, "symmetry": "A1", "area_percent_of_strongest": 2, "kinetic_energy_and_motion": "O 100%; stretches Sn–O"}, {"frequency_cm-1": 541, "symmetry": "B2", "area_percent_of_strongest": "<1", "kinetic_energy_and_motion": "O 94%; stretches Sn–O"}, {"frequency_cm-1": 579, "symmetry": "A2", "area_percent_of_strongest": "<1", "kinetic_energy_and_motion": "O 93%; stretches Sn–O"}, {"frequency_cm-1": 586, "symmetry": "B1", "area_percent_of_strongest": "<1", "kinetic_energy_and_motion": "O 94%; stretches Sn–O"}, {"frequency_cm-1": 599, "symmetry": "A1", "area_percent_of_strongest": 10, "kinetic_energy_and_motion": "O 95%; stretches Sn–O"}, {"frequency_cm-1": 601, "symmetry": "B1", "area_percent_of_strongest": 3, "kinetic_energy_and_motion": "O 95%; stretches Sn–O"}, {"frequency_cm-1": 609, "symmetry": "A1", "area_percent_of_strongest": 100, "kinetic_energy_and_motion": "O 91%; stretches Sn–O"}, {"frequency_cm-1": 609, "symmetry": "A2", "area_percent_of_strongest": "<1", "kinetic_energy_and_motion": "O 96%; stretches Sn–O"}, {"frequency_cm-1": 618, "symmetry": "B2", "area_percent_of_strongest": 4, "kinetic_energy_and_motion": "O 96%; stretches Sn–O"}, {"frequency_cm-1": 680, "symmetry": "B1", "area_percent_of_strongest": 2, "kinetic_energy_and_motion": "O 94%; stretches Sn–O"}, {"frequency_cm-1": 701, "symmetry": "B2", "area_percent_of_strongest": "<1", "kinetic_energy_and_motion": "O 99%; stretches Sn–O"}, {"frequency_cm-1": 712, "symmetry": "A2", "area_percent_of_strongest": "<1", "kinetic_energy_and_motion": "O 99%; stretches Sn–O"}], "optical_modes_by_where_symmetry_allows_them": {"Raman": "17A2", "Raman and infrared": "18A1 + 16B1 + 18B2"}, "mean_electronic_permittivity": 3.74}, "structure": {"cell": {"a": 19.661, "b": 5.561, "c": 5.72}, "sites": [["Ca", "4a", 0, 0.2362, 0], ["Ca", "8b", 0.1916, 0.2416, 0.1119], ["Sn", "8b", 0.1003, 0.2512, 0.555], ["O", "4a", 0, 0.3542, 0.5934], ["O", "8b", 0.0783, 0.0521, 0.255], ["O", "8b", 0.1212, 0.4483, 0.8524], ["O", "8b", 0.2003, 0.16, 0.5185]], "relaxed_in": "r²SCAN", "starting_structure": "a calculated one from the Materials Project"}, "ground_state": {"method": "r²SCAN", "program": "dft", "energy_above_hull_meV_per_atom": 25, "magnetic_order": "none"}, "notes_on_the_results": {"notes": ["In the vibration at 609 cm⁻¹, with the largest move of an atom taken as 0.1 Å, the first-order changes of length include −0.02 to +0.11 Å for Sn–O (2.04 to 2.09 Å long, and changing most at 2.04) and −0.09 to +0.02 Å for Ca–O (2.26 to 2.63 Å long, and changing most at 2.26).", "For the three strongest lines, the sites with at least 15% of the kinetic energy are: O4 (79%) in the A1 line at 609 cm⁻¹; Ca2 (37%) and O4 (32%) in the A1 line at 245 cm⁻¹; O4 (42%), O1 (18%) and O3 (17%) in the A1 line at 385 cm⁻¹. An element's sites are numbered in the structure's order.", "A separate calculation of its harmonic spectrum, by frozen waves, found no imaginary mode at its own wavevectors.", "The remaining notes are on the crystal's structure and ground state.", "Learned potentials relaxed some other structures of this formula and put them higher, and DFT didn't calculate them, so one may still be lower."]}, "run_times": {"this_property": ["r²SCAN DFPT Γ-point phonons, permittivity and Born charges with their ground state (24 atoms, 36 k-points, further k-points of its own for the field's response): 83 s on 16 vCPUs (AMD EPYC).", "r²SCAN DFPT Raman tensors and χ⁽²⁾ with their ground state (24 atoms, 3×3×3 k-mesh, 100-point k-mesh for the density and further k-points of its own for the field's response): 3.5 min on 16 vCPUs (Intel Xeon 6975P-C).", "Together these used 77 vCPU-minutes."]}}